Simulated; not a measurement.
{"formula": "LaZrSb", "space_group": "I4/mmm", "property": "Mössbauer parameters", "of": {"nucleus": "121Sb"}, "method": {"name": "r²SCAN+rVV10", "program": "dft", "known_error": "In our tests its isomer shifts missed 16 measured ones by 0.5 mm/s on average, and its quadrupole couplings missed 83 measured ones of various elements, three of them Sb's, by 10% in the median."}, "notes": ["The parameters are for atoms at rest. Velocities are for the γ ray of 37.13 keV. The coupling is eQVzz, for the ground level's tabulated quadrupole moment Q of −543 mb (Stone, IAEA, INDC(NDS)-0833, 2021).", "The hyperfine field rests on the calculated magnetic order, leaves out its orbital and dipolar parts, and isn't given as a value. At Sb in Pd₂MnSb it was 15% too large (Phys. Rev. C 13, OSTI 7362589).", "The isomer shift is against InSb, from the density at the nucleus by a straight line that is fitted to the measured shifts of 16 sites. In our tests that line put InSb itself at +0.47 mm/s, and not at zero. How well it ranks similar crystals hasn't been tested.", "Spin–orbit coupling is left out, which can move the gradients at and beside Sb. In our tests it moved some heavy elements' by next to nothing, and Bi's in Bi₂Se₃ by over half.", "The gradients are those of the magnetic state, whose order, uneven filling of the orbitals or slight distortion can give a site a gradient or an asymmetry that the structure's symmetry forbids.", "The remaining notes are on the crystal's structure and ground state.", "r²SCAN+rVV10 can give a metal moments that are too large, or that the real one lacks, and can choose the wrong order."], "values": {"sites": {"Sb": {"isomer_shift_mm_per_s": 1.75, "quadrupole_coupling_mm_per_s": -1.08, "Vzz_1e21_V_per_m2": 2.47, "asymmetry": 0, "Vzz_axis": "along c", "contact_hyperfine_field_T": null}}}, "structure": {"cell": {"a": 4.366, "c": 17.593}, "sites": [["La", "4e", 0, 0, 0.1786], ["Zr", "4c", 0, 0.5, 0], ["Sb", "4e", 0, 0, 0.3786]], "relaxed_in": "r²SCAN+rVV10", "starting_structure": "a calculated one from the Alexandria database"}, "ground_state": {"method": "r²SCAN+rVV10", "program": "dft", "energy_above_hull_meV_per_atom": 51, "magnetic_order": "antiferromagnetic"}, "notes_on_the_results": {"notes": ["At Sb the calculation gives a contact hyperfine field of size 2.6 T.", "By Löwdin's projections, Sb's valence shell holds 1.47 s and 3.76 p electrons, of which the p orbital along the axis of Vzz holds 1.26 electrons, and the two across it 1.25 each on average. These counts move charge from anions to cations, so they compare only between sites with like neighbours, and to about 0.03 electron. In our tests an imbalance of under 0.2 electron followed the gradient poorly. In a few test crystals an s electron was worth about −19 mm/s of shift, and a p electron +1."]}, "run_times": {"this_property": ["r²SCAN+rVV10 single point with electric field gradients, 2 runs (12 atoms, spin-polarised): 27 s (256 k-points) and 30 s (576 k-points) on 16 vCPUs (Intel Xeon).", "r²SCAN+rVV10 single point (12 atoms, 256 k-points, spin-polarised): 33 s on 16 vCPUs (Intel Xeon).", "Together these used 24 vCPU-minutes."]}}